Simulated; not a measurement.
{"formula": "LaCuAg2", "space_group": "C2/c", "property": "orbital make-up of the electronic states", "method": {"name": "r²SCAN, with Löwdin's projections of the states", "program": "our DFT code", "known_error": "In our tests on 61 crystals, our DFT code and VASP agreed within 0.05 eV on a centre and 1 point on a share nine times in ten, but another choice of orbitals often changes a share by 10 to 60% of itself, and typically moves a centre by 0.1 eV, or by 0.3 for an early metal's d and 0.7 for a metal's p."}, "notes": ["Our DFT code projects the states on free atoms' orbitals, made orthogonal by Löwdin's method, and our own script averages over energy, so counts and shares are approximate.", "A shell's centre is the mean energy of the middle 80% of its filled states, over all its element's atoms, and its marks are the means around their 10% and 90% points. Its count includes its share of the bonds, so a formally empty shell has one too.", "Energies are from the Fermi level, and states are counted down to −12 eV, or −17 for La 5d. A shell may have gaps between its marks, so its centre is a mean and needn't be a level. Weight in a distant band can pull a mark far out, and the centre too.", "Densities of states are of both spins, and are converged to about 5%, except beside narrow peaks and in dips. Those at the Fermi level are averaged over about 0.1 eV, so beside a steep edge they take in its tail.", "The rest of the states lies in shells that aren't named, such as most elements' outer s, or in no orbital, as between the atoms. Most metals' empty p shells aren't projected on, so their neighbours' counts and shares take in part of that weight.", "The d shell of La is wide enough to take in part of the neighbours' states, so its weight in the filled states and at the Fermi level can be too high.", "The f shell of La is empty in the free atom, so its count is mixed in from other states, and its weight in the filled states and at the Fermi level depends much on the projection."], "values": {"filled_shells": {"La 5d": {"electrons_per_atom": 2.5, "centre_eV": -2.22, "lower_mark_eV": -5.5, "upper_mark_eV": -0.2}, "La 4f": {"electrons_per_atom": 0.2, "centre_eV": -2.32, "lower_mark_eV": -5.4, "upper_mark_eV": -0.2}, "Cu 3d": {"electrons_per_atom": 9.7, "centre_eV": -2.98, "lower_mark_eV": -4.0, "upper_mark_eV": -2.4}, "Ag 4d": {"electrons_per_atom": 9.8, "centre_eV": -5.09, "lower_mark_eV": -5.9, "upper_mark_eV": -4.0}}, "states_at_the_fermi_level_per_eV_per_atom": 0.61, "mean_states_per_eV_per_atom_in_ranges_from_the_fermi_level": {"−1.5 to 0 eV": 0.42, "−0.3 to 0 eV": 0.56, "0 to 0.3 eV": 0.58, "0 to 1.5 eV": 0.52}, "shares_at_the_fermi_level_percent": {"La 5d": 51, "La 4f": 5, "Cu 3d": 5, "Ag 4d": 4, "the rest": 36}, "states_at_the_fermi_level_per_eV_per_atom_of_its_element": {"La 5d": 1.25, "La 4f": 0.12, "Cu 3d": 0.11, "Ag 4d": 0.045}}, "structure": {"cell": {"a": 5.447, "b": 13.267, "c": 5.349, "beta": 120.11}, "sites": [["La", "4e", 0, 0.114, 0.25], ["Cu", "4e", 0, 0.4977, 0.25], ["Ag", "8f", 0.1696, 0.3356, 0.086]], "relaxed_in": "r²SCAN", "starting_structure": "a calculated one from the Alexandria database"}, "ground_state": {"method": "r²SCAN", "program": "our DFT code", "energy_above_hull_meV_per_atom": 38, "magnetic_order": "none"}, "notes_on_the_results": {"notes": ["Within 1.5 eV of the Fermi level the density of states, per eV and atom and averaged over about 0.1 eV, is highest (0.67) at the upper end of that range. Within 1.5 eV of the Fermi level it is lowest (0.28) at −1.25 eV."]}, "run_times": {"this_property": ["Our DFT code, r²SCAN single point with density of states (8 atoms, 8×8×8 k-mesh, 15×15×15 k-mesh for the density of states): 75 s on 16 vCPUs (AMD EPYC)."]}}